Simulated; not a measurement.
{"formula": "CuPd2Br6", "space_group": "C2/c", "property": "orbital make-up of the electronic states", "method": {"name": "r²SCAN+U+rVV10 (U = 3 eV on Cu), with Löwdin's projections of the states", "program": "our DFT code", "known_error": "In our tests on eleven compounds of Cr to Ni, VASP's U, which acts on other orbitals than our DFT code's, gave the d states 1 to 9 points more of the valence edge, in one made the lowest empty state another band's, and moved the d states' centre up by up to 0.4 eV and the anion's p down by up to 0.6 in the five where those were compared, while another choice of orbitals often changes a share by 10 to 60% of itself."}, "notes": ["Our DFT code projects the states on free atoms' orbitals, made orthogonal by Löwdin's method, and our own script averages over energy, so counts and shares are approximate.", "A shell's centre is the mean energy of the middle 80% of its filled states, over all its element's atoms, and its marks are the means around their 10% and 90% points. Its count includes its share of the bonds, so a formally empty shell has one too.", "Energies are from the valence-band top, and states are counted down to −12 eV, or −17 for Br 4p. A shell may have gaps between its marks, so its centre is a mean and needn't be a level. Weight in a distant band can pull a mark far out, and the centre too.", "The U lowers the filled states of the shell that it acts on and raises the empty ones, so these figures depend on its size.", "The shares of the highest filled and the lowest empty state are means over any states that are degenerate with them. Those within 0.3 eV can differ, since a flatter band nearby can outweigh that state.", "The rest of the states lies in shells that aren't named, such as most elements' outer s, or in no orbital, as between the atoms. Most metals' empty p shells aren't projected on, so their neighbours' counts and shares take in part of that weight.", "These states are calculated without spin–orbit coupling, which would split Br 4p.", "The remaining notes are on the crystal's structure and ground state.", "In our tests on five chlorides and bromides, the gap in r²SCAN with a U was up to 1.5 eV too narrow.", "r²SCAN+U+rVV10 can choose the wrong magnetic order, or give one to a crystal that really has none.", "Where Cu is beyond divalent, the gap and the moments can be false: r²SCAN with a U gave both to LaCuO₃, whose films are paramagnetic metals (Wang et al., arXiv:2504.07369, 2025)."], "caution": "The crystal's structure or ground state is in some doubt; see the notes after the results.", "structure": {"cell": {"a": 7.784, "b": 11.275, "c": 10.781, "beta": 97.43}, "sites": [["Cu", "4e", 0, 0.0401, 0.25], ["Pd", "8f", 0.0938, 0.387, 0.1043], ["Br", "8f", 0.0951, 0.3963, 0.5964], ["Br", "8f", 0.0967, 0.1695, 0.0938], ["Br", "8f", 0.2067, 0.1095, 0.7021]], "relaxed_in": "r²SCAN+U+rVV10 (U = 3 eV on Cu)", "starting_structure": "a calculated one from the Alexandria database"}, "values": {"filled_shells": {"Cu 3d": {"electrons_per_atom": 9.6, "centre_eV": -3.3, "lower_mark_eV": -4.6, "upper_mark_eV": -1.9}, "Pd 4d": {"electrons_per_atom": 8.9, "centre_eV": -2.06, "lower_mark_eV": -4.6, "upper_mark_eV": -0.4}, "Br 4p": {"electrons_per_atom": 5.3, "centre_eV": -2.73, "lower_mark_eV": -4.9, "upper_mark_eV": -0.6}}, "shares_within_0.3_eV_of_the_valence_band_top_percent": {"Br 4p": 50, "Pd 4d": 43, "Cu 3d": 4, "the rest": 3}, "shares_within_0.3_eV_of_the_conduction_band_bottom_percent": {"Br 4p": 51, "Cu 3d": 29, "Pd 4d": 18, "the rest": 3}, "shares_of_the_highest_filled_state_percent": {"Br 4p": 51, "Pd 4d": 43, "Cu 3d": 3, "the rest": 3}, "shares_of_the_lowest_empty_state_percent": {"Br 4p": 50, "Cu 3d": 32, "Pd 4d": 15, "the rest": 3}}, "ground_state": {"method": "r²SCAN+U+rVV10", "program": "our DFT code", "energy_above_hull_meV_per_atom": 55, "magnetic_order": "antiferromagnetic"}, "notes_on_the_results": {"notes": ["The remaining notes are on the crystal's structure and ground state.", "The crystal's relaxation moved far from the starting structure.", "The electrons with a U may settle in several states, and this is the lowest that a search found in this cell."]}, "run_times": {"this_property": ["Our DFT code, r²SCAN+U+rVV10 single point with density of states (36 atoms, 45 k-points, 240-point k-mesh for the density of states, spin-polarised): 8.3 min on 16 vCPUs (Intel Xeon)."]}}